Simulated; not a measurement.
{"formula": "BiScO3", "space_group": "Pnma", "property": "refractive index and optical absorption", "method": {"name": "r²SCAN by independent particles, moved to HSE06's gap, without excitons, local fields, phonons or spin–orbit coupling", "program": "dft", "known_error": "In our tests on 54 crystals with direct gaps over 1.2 eV, it missed the refractive index measured below the gap by 3% on average, while Abbe numbers were about a quarter too high, and absorption near the edge was often only half the measured."}, "notes": ["If p, d or f levels of Bi form a band edge, spin–orbit coupling mixes them, which can shrink the spread between polarisations.", "The onsets share the error of HSE06's gap. In our tests on 56 compounds of Tl, Pb or Bi, HSE06 without spin–orbit coupling missed the measured gap by 0.5 eV on average, and was usually too wide.", "The remaining notes are on the crystal's structure and ground state.", "A crystal with this formula and space group has been made, but this one began from another, predicted structure, and needn't have the same arrangement of atoms.", "A real form can lie above another if it is made at high pressure or temperature. DFT can also misrank two forms, as r²SCAN puts rutile above anatase, and hcp Co above bcc.", "With spin–orbit coupling a gap in r²SCAN is usually too narrow, so it needn't be nearer the real one than the gap without."], "caution": "Some of these results are doubtful; see the notes after them.", "values": {"refractive_index_at_long_wavelengths": 2.38, "electronic_permittivity": 5.64, "refractive_index_at_589_nm": 2.47, "refractive_index_at_589_nm_by_polarisation": {"along a": 2.44, "along b": 2.46, "along c": 2.5}, "birefringence_at_long_wavelengths": 0.05, "birefringence_at_589_nm": 0.054, "abbe_number": 21, "onset_of_direct_absorption_at_1_per_μm_eV": 4.1, "onset_above_band_gap_eV": 0.09, "onset_of_direct_absorption_at_10_per_μm_eV": 4.43, "direct_absorption_at_589_nm_per_μm": 0, "efficiency_of_an_ideal_solar_cell_0.5_μm_thick_by_direct_absorption_percent": 0.0}, "structure": {"cell": {"a": 5.866, "b": 8.035, "c": 5.549}, "sites": [["Bi", "4c", 0.0402, 0.25, 0.4898], ["Sc", "4a", 0, 0, 0], ["O", "4c", 0.4644, 0.25, 0.6166], ["O", "8d", 0.1907, 0.555, 0.6822]], "relaxed_in": "r²SCAN", "starting_structure": "a calculated one from the Alexandria database"}, "ground_state": {"method": "r²SCAN", "program": "dft", "energy_above_hull_meV_per_atom": 36, "magnetic_order": "none"}, "notes_on_the_results": {"notes": ["Every transition is moved up by 0.66 eV, which makes the least direct gap 4.04 eV, as in HSE06. The band gap in HSE06 is 4.02 eV, and without phonons nothing is absorbed between the two.", "The transition across r²SCAN's least direct gap, at Γ, is allowed: its Kane energy 2|p|²/m is 1.99 eV, as a mean over polarisations (0.00 along a, 6.0 along b and 0.00 along c).", "Some polarisation reaches 1 per μm at 4.05 eV, and at 4.33 eV all of them do, a spread of 0.28 eV. By axis, it is first reached at 4.31 eV along a, 4.05 eV along b and 4.33 eV along c.", "Up to 11 eV, the mean ε₂, smoothed, has a peak of 10 at 7.1 eV.", "Spin–orbit coupling, which is left out, narrows the least direct gap by 0.49 eV, and may move the onsets by as much.", "The remaining notes are on the crystal's structure and ground state.", "Another structure of this formula, one from the Materials Project in space group C2/c, lies 11 meV per atom below the crystal.", "Without spin–orbit coupling, a wide gap in r²SCAN of an oxide of Bi is typically within about 10% of the measured edge of absorption."]}, "run_times": {"this_property": ["HSE06 single point with band energies (20 atoms, 24 k-points, bands at 7 k-points): 33 s on 16 vCPUs (AMD EPYC).", "r²SCAN single point with independent-particle optics, 2 runs (20 atoms, 72 k-points): 26 s (1 k-point for the optics, 51 empty bands) and 11 min (78 empty bands) on 4 vCPUs (AMD EPYC).", "Together these used 56 vCPU-minutes."]}}